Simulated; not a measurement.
{"formula": "FrPtTeO6", "space_group": "P312", "property": "relaxed structure and formation energy", "method": {"name": "r²SCAN", "program": "dft", "known_error": "On oxides and halides in our tests, it missed measured formation enthalpies by 0.07 eV per atom and volumes by 1% on average."}, "notes": ["A learned potential took the relaxation's first steps, and DFT finished it. No distortion of lower symmetry was looked for, except any that an order of spins or orbitals brings, so the crystal may be unstable against one.", "The values with spin–orbit coupling rest on a further run, with no atom moved and the spins started along c. All the others leave it out.", "The hull is built from a list of measured and predicted phases of these elements, in the same method. Most of those were relaxed by a learned potential and then loosely by DFT, which in a few left the potential's cell as it was.", "Our list of phases has no other structure of this formula, so none was compared.", "Nearly all the compounds of Fr from which the hull is built are copies of like elements' compounds, so a missing competing phase is likelier than usual.", "Francium has no stable isotope, so this crystal is radioactive.", "Its two gaps alone don't show whether spin–orbit coupling has inverted the bands.", "Without a U, r²SCAN can turn an insulating oxide or halide with moments into a metal.", "r²SCAN can give a metal moments that are too large, or that the real one lacks, and can choose the wrong order."], "caution": "Some of these results are doubtful; see the notes after them.", "values": {"formation_energy_eV_per_atom": -1.013, "energy_above_hull_meV_per_atom": 6, "band_gap_eV": 0.0, "states_at_fermi_level_per_eV_per_atom": 0.09, "unenhanced_sommerfeld_coefficient_mJ_per_K2_per_mol_of_atoms": 0.22, "density_g_per_cm3": 6.42, "volume_Å3_per_atom": 18.43, "magnetic_order": "ferromagnetic", "kind_of_order_is_decided_in_this_method": false, "net_moment_μB_per_formula_unit": 1.0, "formation_energy_with_spin_orbit_eV_per_atom": -1.021, "band_gap_with_spin_orbit_eV": 0.11, "dimensions_of_bonding": 3, "is_polar": false, "nearest_neighbours_Å": {"Te–O": 1.95, "Pt–O": 1.98, "Fr–O": 3.12}, "neighbours": {"Fr": "6 O at 3.12 Å [6 more O at 4.05 Å]", "Pt": "6 O at 1.98 Å [PtO₆ octahedron, angles 79 to 97°]", "Te": "6 O at 1.95 Å [TeO₆ octahedron, angles 81 to 97°]", "O": "1 Te at 1.95 Å, 1 Pt at 1.98 Å (Te–O–Pt 100°) and 1 Fr at 3.12 Å"}, "lowest_mixture_of_other_formulas": [{"formula": "PtO2", "space_group": "Pnnm", "share_of_atoms": 0.333, "formation_energy_eV_per_atom": -0.625, "structure_is_from": "the Materials Project"}, {"formula": "FrTe2O6", "space_group": "R-3m", "share_of_atoms": 0.333, "formation_energy_eV_per_atom": -1.271, "structure_is_by_analogy": true}, {"formula": "Fr2TeO4", "space_group": "Pnma", "share_of_atoms": 0.259, "formation_energy_eV_per_atom": -1.484, "structure_is_by_analogy": true}, {"formula": "O2", "space_group": "C2/m", "share_of_atoms": 0.074, "formation_energy_eV_per_atom": -0.028, "structure_is_from": "the Materials Project"}], "energy_above_that_mixture_meV_per_atom": 6}, "structure": {"cell": {"a": 5.222, "c": 7.026}, "sites": [["Fr", "1a", 0, 0, 0], ["Pt", "1d", "1/3", "2/3", 0.5], ["Te", "1f", "2/3", "1/3", 0.5], ["O", "6l", 0.3796, 0.0046, 0.6552]], "relaxed_in": "r²SCAN", "before_relaxation": {"source": "a guess, made by putting other elements into another crystal's structure, with its cell estimated from like compounds, by learned potentials and a fit to DFT's volumes", "space_group": "P312", "cell": {"a": 5.268, "c": 6.92}, "sites": [["Fr", "1a", 0, 0, 0], ["Pt", "1d", "1/3", "2/3", 0.5], ["Te", "1f", "2/3", "1/3", 0.5], ["O", "6l", 0.3734, 0.0027, 0.6567]]}}, "notes_on_the_results": {"notes": ["The states at the Fermi level are averaged over about 0.1 eV. Its bands overlap so little that this average may be what gives it most of them, so they and the Sommerfeld coefficient are only rough.", "Through its 6 O, Pt shares edges with 3 Te. Through its 6 O, Te shares edges with 3 Pt. That count leaves out Fr.", "The formation energy is relative to bcc Fr (a calculated form, as the solid has never been made), fcc Pt, trigonal Te and O₂ molecules.", "The relaxed crystal is itself among the listed phases, one built by analogy with a form of CsPtTeO₆.", "The magnetic order is undecided, since the lowest states are too close to rank with confidence.", "A distortion to a lower symmetry strains the crystal by up to 1.9% and shifts atoms by up to 0.04 Å, which is averaged out in the structure that is given. Before that averaging, Pt has 6 O (2 at 1.95, 2 at 2.00 and 2 at 2.01 Å).", "Any gap is under 0.05 eV, as the valence and conduction bands touch or nearly do."]}, "run_times": {"relaxation_and_ground_state": ["The learned potential PET-MAD, first guess at the structure, which DFT may not use (9 atoms): 12 s on 4 vCPUs (AMD EPYC).", "r²SCAN single point, 12 runs: from 7 s (9 atoms, 245 k-points, light settings) to 95 s (9 atoms, 192 k-points, spin-polarised, light settings) on 4 vCPUs, summing to 6.3 min.", "r²SCAN single point, 10 runs (spin-polarised): from 13 s (18 atoms, 96 k-points, light settings) to 95 s (18 atoms, 144 k-points) on 16 vCPUs, summing to 6.2 min.", "r²SCAN relaxation, 3 runs (9 atoms, spin-polarised): from 24 s (294 k-points, 4 steps) to 3.3 min (245 k-points, 18 steps) on 16 vCPUs (AMD EPYC), summing to 4.6 min.", "r²SCAN single point with band energies, 4 runs (9 atoms, 600 k-points, spin-polarised): from 37 s (bands at 13 k-points) to 2.2 min (bands at 15 k-points) on 16 vCPUs, summing to 5.7 min.", "r²SCAN single point with density of states (9 atoms, 144 k-points, 1,152-point k-mesh for the density of states, spin-polarised): 46 s on 16 vCPUs (Intel Xeon).", "r²SCAN+SOC single point with density of states (9 atoms, 144 k-points, 1,152-point k-mesh for the density of states): 6.7 min on 16 vCPUs (Intel Xeon).", "r²SCAN+SOC single point with band energies, 2 runs (9 atoms, 144 k-points): 66 s (bands at 19 k-points) and 8.7 min (with a search for the band edges over many further k-points) on 16 vCPUs.", "Together these used 9.4 vCPU-hours."]}}